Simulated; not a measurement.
{"formula": "HgZnO2", "space_group": "I-42d", "property": "lattice thermal conductivity", "of": {"temperature_K": 300}, "method": {"name": "harmonic phonons by finite displacements in r²SCAN", "program": "Our DFT code for the forces and phonopy 4.13 for the interpolation, with our own scripts for the force constants and sums", "known_error": "In our tests of r²SCAN, 11 of 136 crystals with a measured structure had an imaginary mode, and in 7 crystals whose lowest mode was at 20i to 73i cm⁻¹, VASP's lay within 9 cm⁻¹ of it."}, "notes": ["The electrons are smeared by 0.15 eV, which weakens any anomaly that comes from the Fermi surface.", "In a metal an imaginary mode can depend on the functional: in our test on a compound without moments, one of about 70i cm⁻¹ in r²SCAN was a real 75 in PBEsol.", "The k-points can move a metal's low modes far: in our tests a denser mesh raised one by half in one metal, and made a large imaginary one real in another.", "The values leave out spin–orbit coupling."], "caution": "The crystal's structure or ground state is in some doubt; see the notes after the results.", "structure": {"cell": {"a": 4.999, "c": 9.194}, "sites": [["Hg", "4a", 0, 0, 0], ["Zn", "4b", 0, 0, 0.5], ["O", "8d", 0.3032, 0.25, 0.125]], "relaxed_in": "r²SCAN", "starting_structure": "a calculated one from the Alexandria database"}, "values": {"conductivity_W_per_m_K": null}, "ground_state": {"method": "r²SCAN", "program": "our DFT code", "energy_above_hull_meV_per_atom": 97, "magnetic_order": "none"}, "notes_on_the_results": {"notes": ["No conductivity was calculated, since the Boltzmann equation needs every phonon to be real.", "There are imaginary modes at 1 of the 4 wavevectors that were calculated. The lowest calculated mode is 20i cm⁻¹ at Γ. It has 45% of its kinetic energy on Zn, 33% on Hg and 23% on O, and moves the atoms mostly along c. So the crystal, as calculated, would probably distort at 0 K, unless zero-point motion prevents it. Heat can make such a structure stable, which harmonic phonons can't show.", "The remaining notes are on the crystal's structure and ground state.", "Another structure of this formula, one built by analogy with a form of HgCdO₂, in space group R-3m, lies 39 meV per atom below the crystal.", "The ground state's bands, in r²SCAN, touch or overlap only slightly, and that functional can close a real gap."]}, "run_times": {"this_property": ["Our DFT code, r²SCAN single point, 2 runs (8 atoms): 20 s (10×10×10 k-mesh) and 20 s (1,960 k-points) on 4 vCPUs (AMD EPYC).", "Our DFT code, r²SCAN single point, 58 runs: from 17 s (8 atoms, 10×10×10 k-mesh) to 82 s (16 atoms, 980 k-points) on 16 vCPUs, summing to 44 min.", "phonopy, phonon spectrum and thermal properties from given force constants (8 atoms): 3 s on 4 vCPUs (AMD EPYC).", "phonopy, phonon density of states from given force constants (8 atoms): 2 s on 4 vCPUs (AMD EPYC).", "Together these used 12 vCPU-hours."]}}